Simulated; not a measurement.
{"material": "amorphous B₀.₈Ga₀.₂O₁.₅ on GaN", "family": "amorphous insulators on GaN and silicon carbide", "design": {"channel": "GaN", "host": "B", "guest": "Ga", "share": 0.2, "nitrogen": 0}, "what": "one periodic stack of amorphous B₀.₈Ga₀.₂O₁.₅ and GaN(0001), with two interfaces", "formula": "Ga131B43H18N120O90", "method": "Quenched from the melt with the learned potential PET-MAD, and partly relaxed in r²SCAN with the channel's inner planes held. The barriers use this stack's line-up, HSE06 edges for the channel, and dielectric-dependent PBE0 edges for the vibrating glass. The channel is two mirrored halves, whose backs are capped with hydrogen and face each other across a gap.", "check_against_measurements": {"summary": "Barriers for holes were compared with 18 photoemission values from three groups, mostly of simple oxides on GaN. A change of insulator within one group's values was 0.63 eV off, against 1.03 eV for predicting no change, but among the metal oxides alone it was hardly better than predicting no change. Barriers for electrons failed the same check (1.6 eV off, no better than no change), and oxynitrides, the interface's own dipole and the other properties are unchecked.", "properties": {"barrier for holes": {"bar": "missed, with an error in a change of 0.63 eV, where 0.5 was allowed and predicting no change gives 1.03", "least_change_taken_as_resolved": "0.65 eV"}}, "failed": {"barrier for electrons": "an error in a change of 1.63 eV, against a bar of 0.50 and 1.60 for predicting no change"}}, "known_limit": "Against 12 measured cases on GaN and SiC, ten of this method's conduction edges were within about 0.8 eV, as often high as low. MgO's was about 3 eV too low, and that of an oxide of Al and Ti 1.5 eV too high. So a change in the barrier for electrons between insulators was no better than predicting none.", "caveats": ["By our own rule, a cell is partly crystallised if its cations' strongest Bragg peak is over half a perfect crystal's. Glassy ones have 0.15 to 0.4 of it, and some lie between.", "The hybrid's gaps of these glasses can miss those of real films by about 2 eV either way. Silica's is 9.9 eV against a measured 8.9 (Afanas'ev and Stesmans, 2000), and MgO's barriers on GaN are 2.3 eV for holes and 0.1 for electrons, against a measured 1.2 and 2.8 (Supardan and colleagues, 2019)."], "quench_ps": 14.1, "partly_crystallised": false, "strongest_bragg_peak_of_the_cations": 0.153, "barriers_ev": {"electrons": 3.601, "holes": 1.764}, "r2scan_gap_at_one_k_point_ev": 2.011, "largest_force_left_ev_angstrom": 0.191, "structure_from_learned_potential": {"lattice_angstrom": [[9.567, 5.524, 0.0], [-9.567, 5.524, 0.0], [0.0, 0.0, 47.767]], "sites_fractional": [["Ga", 0.9932, 0.4962, 0.5862], ["Ga", 0.1636, 0.8311, 0.5877], ["Ga", 0.0007, 0.0006, 0.5888], ["Ga", 0.1651, 0.3341, 0.586], ["Ga", 0.3314, 0.6662, 0.5888], ["Ga", 0.334, 0.1667, 0.5801], ["Ga", 0.5042, 0.5005, 0.5888], ["Ga", 0.6584, 0.8258, 0.5892], ["Ga", 0.5025, 1.0, 0.587], ["Ga", 0.6654, 0.3303, 0.5865], ["Ga", 0.8332, 0.6659, 0.5858], ["Ga", 0.8319, 0.1692, 0.588], ["N", 0.163, 0.6653, 0.5744], ["N", 0.3325, 0.9979, 0.5744], ["N", 0.166, 0.1668, 0.5734], ["N", 0.3359, 0.5002, 0.5757], ["N", 0.4952, 0.8306, 0.574], ["N", 0.4989, 0.3332, 0.5726], ["N", 0.6664, 0.6655, 0.5737], ["N", 0.8297, 0.9968, 0.5768], ["N", 0.6664, 0.1661, 0.5732], ["N", 0.8287, 0.4982, 0.5726], ["N", 0.0012, 0.837, 0.5742], ["N", 0.0008, 0.3324, 0.5728], ["Ga", 0.1663, 0.6662, 0.5334], ["Ga", 0.3335, 0.9979, 0.5324], ["Ga", 0.1649, 0.1665, 0.5321], ["Ga", 0.3345, 0.5007, 0.5338], ["Ga", 0.4994, 0.8324, 0.5334], ["Ga", 0.5017, 0.3353, 0.532], ["Ga", 0.6666, 0.6668, 0.5332], ["Ga", 0.8321, 0.9991, 0.5343], ["Ga", 0.6671, 0.1669, 0.5328], ["Ga", 0.8329, 0.4999, 0.5325], ["Ga", 0.0003, 0.8341, 0.5332], ["Ga", 0.9996, 0.3332, 0.5326], ["N", 0.0, 0.5, 0.5196], ["N", 0.1667, 0.8333, 0.5196], ["N", 0.0, 0.0, 0.5196], ["N", 0.1667, 0.3333, 0.5196], ["N", 0.3333, 0.6667, 0.5196], ["N", 0.3333, 0.1667, 0.5196], ["N", 0.5, 0.5, 0.5196], ["N", 0.6667, 0.8333, 0.5196], ["N", 0.5, 0.0, 0.5196], ["N", 0.6667, 0.3333, 0.5196], ["N", 0.8333, 0.6667, 0.5196], ["N", 0.8333, 0.1667, 0.5196], ["Ga", 0.0, 0.5, 0.4786], ["Ga", 0.1667, 0.8333, 0.4786], ["Ga", 0.0, 0.0, 0.4786], ["Ga", 0.1667, 0.3333, 0.4786], ["Ga", 0.3333, 0.6667, 0.4786], ["Ga", 0.3333, 0.1667, 0.4786], ["Ga", 0.5, 0.5, 0.4786], ["Ga", 0.6667, 0.8333, 0.4786], ["Ga", 0.5, 0.0, 0.4786], ["Ga", 0.6667, 0.3333, 0.4786], ["Ga", 0.8333, 0.6667, 0.4786], ["Ga", 0.8333, 0.1667, 0.4786], ["N", 0.1667, 0.6667, 0.4652], ["N", 0.3333, 1.0, 0.4652], ["N", 0.1667, 0.1667, 0.4652], ["N", 0.3333, 0.5, 0.4652], ["N", 0.5, 0.8333, 0.4652], ["N", 0.5, 0.3333, 0.4652], ["N", 0.6667, 0.6667, 0.4652], ["N", 0.8333, 1.0, 0.4652], ["N", 0.6667, 0.1667, 0.4652], ["N", 0.8333, 0.5, 0.4652], ["N", 0.0, 0.8333, 0.4652], ["N", 1.0, 0.3333, 0.4652], ["Ga", 0.1667, 0.6667, 0.4243], ["Ga", 0.3333, 1.0, 0.4243], ["Ga", 0.1667, 0.1667, 0.4243], ["Ga", 0.3333, 0.5, 0.4243], ["Ga", 0.5, 0.8333, 0.4243], ["Ga", 0.5, 0.3333, 0.4243], ["Ga", 0.6667, 0.6667, 0.4243], ["Ga", 0.8333, 1.0, 0.4243], ["Ga", 0.6667, 0.1667, 0.4243], ["Ga", 0.8333, 0.5, 0.4243], ["Ga", 0.0, 0.8333, 0.4243], ["Ga", 1.0, 0.3333, 0.4243], ["N", 0.0, 0.5, 0.4109], ["N", 0.1667, 0.8333, 0.4109], ["N", 0.0, 0.0, 0.4109], ["N", 0.1667, 0.3333, 0.4109], ["N", 0.3333, 0.6667, 0.4109], ["N", 0.3333, 0.1667, 0.4109], ["N", 0.5, 0.5, 0.4109], ["N", 0.6667, 0.8333, 0.4109], ["N", 0.5, 0.0, 0.4109], ["N", 0.6667, 0.3333, 0.4109], ["N", 0.8333, 0.6667, 0.4109], ["N", 0.8333, 0.1667, 0.4109], ["Ga", 0.0, 0.5, 0.3699], ["Ga", 0.1667, 0.8333, 0.3699], ["Ga", 0.0, 0.0, 0.3699], ["Ga", 0.1667, 0.3333, 0.3699], ["Ga", 0.3333, 0.6667, 0.3699], ["Ga", 0.3333, 0.1667, 0.3699], ["Ga", 0.5, 0.5, 0.3699], ["Ga", 0.6667, 0.8333, 0.3699], ["Ga", 0.5, 0.0, 0.3699], ["Ga", 0.6667, 0.3333, 0.3699], ["Ga", 0.8333, 0.6667, 0.3699], ["Ga", 0.8333, 0.1667, 0.3699], ["N", 0.1667, 0.6667, 0.3565], ["N", 0.3333, 1.0, 0.3565], ["N", 0.1667, 0.1667, 0.3565], ["N", 0.3333, 0.5, 0.3565], ["N", 0.5, 0.8333, 0.3565], ["N", 0.5, 0.3333, 0.3565], ["N", 0.6667, 0.6667, 0.3565], ["N", 0.8333, 1.0, 0.3565], ["N", 0.6667, 0.1667, 0.3565], ["N", 0.8333, 0.5, 0.3565], ["N", 0.0, 0.8333, 0.3565], ["N", 1.0, 0.3333, 0.3565], ["H", 0.3333, 1.0, 0.3351], ["H", 0.1667, 0.1667, 0.3351], ["H", 0.3333, 0.5, 0.3351], ["H", 0.5, 0.8333, 0.3351], ["H", 0.6667, 0.6667, 0.3351], ["H", 0.6667, 0.1667, 0.3351], ["H", 0.8333, 0.5, 0.3351], ["H", 0.0, 0.8333, 0.3351], ["H", 1.0, 0.3333, 0.3351], ["Ga", 0.0006, 0.4968, 0.0003], ["Ga", 0.165, 0.8363, 0.9995], ["Ga", 0.0039, 0.0024, 0.9996], ["Ga", 0.1587, 0.3305, 0.0014], ["Ga", 0.3405, 0.6673, 0.9995], ["Ga", 0.3359, 0.1695, 0.0031], ["Ga", 0.5008, 0.5047, 0.0012], ["Ga", 0.6768, 0.8389, 0.9983], ["Ga", 0.5012, 0.005, 0.0003], ["Ga", 0.6623, 0.3327, 0.0018], ["Ga", 0.8374, 0.6673, 0.9998], ["Ga", 0.8278, 0.1687, 0.0015], ["N", 0.1704, 0.6698, 0.0112], ["N", 0.3308, 0.9972, 0.0137], ["N", 0.1675, 0.1689, 0.014], ["N", 0.3297, 0.496, 0.0136], ["N", 0.5065, 0.837, 0.0123], ["N", 0.5001, 0.3397, 0.0151], ["N", 0.6707, 0.6693, 0.013], ["N", 0.8397, 0.0056, 0.0134], ["N", 0.6635, 0.1704, 0.0155], ["N", 0.8342, 0.499, 0.0132], ["N", 0.9993, 0.8345, 0.0134], ["N", 0.9957, 0.3323, 0.0152], ["Ga", 0.1676, 0.6673, 0.0535], ["Ga", 0.3332, 0.9989, 0.0545], ["Ga", 0.1662, 0.1669, 0.0547], ["Ga", 0.3328, 0.4991, 0.0545], ["Ga", 0.5018, 0.8341, 0.0536], ["Ga", 0.5005, 0.3347, 0.0553], ["Ga", 0.6677, 0.6676, 0.0541], ["Ga", 0.8343, 0.0006, 0.0541], ["Ga", 0.6664, 0.1672, 0.0553], ["Ga", 0.8335, 0.4996, 0.0543], ["Ga", 0.9998, 0.8336, 0.0543], ["Ga", 0.999, 0.333, 0.0551], ["N", 0.0, 0.5, 0.0678], ["N", 0.1667, 0.8333, 0.0678], ["N", 0.0, 0.0, 0.0678], ["N", 0.1667, 0.3333, 0.0678], ["N", 0.3333, 0.6667, 0.0678], ["N", 0.3333, 0.1667, 0.0678], ["N", 0.5, 0.5, 0.0678], ["N", 0.6667, 0.8333, 0.0678], ["N", 0.5, 0.0, 0.0678], ["N", 0.6667, 0.3333, 0.0678], ["N", 0.8333, 0.6667, 0.0678], ["N", 0.8333, 0.1667, 0.0678], ["Ga", 0.0, 0.5, 0.1087], ["Ga", 0.1667, 0.8333, 0.1087], ["Ga", 0.0, 0.0, 0.1087], ["Ga", 0.1667, 0.3333, 0.1087], ["Ga", 0.3333, 0.6667, 0.1087], ["Ga", 0.3333, 0.1667, 0.1087], ["Ga", 0.5, 0.5, 0.1087], ["Ga", 0.6667, 0.8333, 0.1087], ["Ga", 0.5, 0.0, 0.1087], ["Ga", 0.6667, 0.3333, 0.1087], ["Ga", 0.8333, 0.6667, 0.1087], ["Ga", 0.8333, 0.1667, 0.1087], ["N", 0.1667, 0.6667, 0.1221], ["N", 0.3333, 1.0, 0.1221], ["N", 0.1667, 0.1667, 0.1221], ["N", 0.3333, 0.5, 0.1221], ["N", 0.5, 0.8333, 0.1221], ["N", 0.5, 0.3333, 0.1221], ["N", 0.6667, 0.6667, 0.1221], ["N", 0.8333, 1.0, 0.1221], ["N", 0.6667, 0.1667, 0.1221], ["N", 0.8333, 0.5, 0.1221], ["N", 0.0, 0.8333, 0.1221], ["N", 1.0, 0.3333, 0.1221], ["Ga", 0.1667, 0.6667, 0.1631], ["Ga", 0.3333, 1.0, 0.1631], ["Ga", 0.1667, 0.1667, 0.1631], ["Ga", 0.3333, 0.5, 0.1631], ["Ga", 0.5, 0.8333, 0.1631], ["Ga", 0.5, 0.3333, 0.1631], ["Ga", 0.6667, 0.6667, 0.1631], ["Ga", 0.8333, 1.0, 0.1631], ["Ga", 0.6667, 0.1667, 0.1631], ["Ga", 0.8333, 0.5, 0.1631], ["Ga", 0.0, 0.8333, 0.1631], ["Ga", 1.0, 0.3333, 0.1631], ["N", 0.0, 0.5, 0.1765], ["N", 0.1667, 0.8333, 0.1765], ["N", 0.0, 0.0, 0.1765], ["N", 0.1667, 0.3333, 0.1765], ["N", 0.3333, 0.6667, 0.1765], ["N", 0.3333, 0.1667, 0.1765], ["N", 0.5, 0.5, 0.1765], ["N", 0.6667, 0.8333, 0.1765], ["N", 0.5, 0.0, 0.1765], ["N", 0.6667, 0.3333, 0.1765], ["N", 0.8333, 0.6667, 0.1765], ["N", 0.8333, 0.1667, 0.1765], ["Ga", 0.0, 0.5, 0.2175], ["Ga", 0.1667, 0.8333, 0.2175], ["Ga", 0.0, 0.0, 0.2175], ["Ga", 0.1667, 0.3333, 0.2175], ["Ga", 0.3333, 0.6667, 0.2175], ["Ga", 0.3333, 0.1667, 0.2175], ["Ga", 0.5, 0.5, 0.2175], ["Ga", 0.6667, 0.8333, 0.2175], ["Ga", 0.5, 0.0, 0.2175], ["Ga", 0.6667, 0.3333, 0.2175], ["Ga", 0.8333, 0.6667, 0.2175], ["Ga", 0.8333, 0.1667, 0.2175], ["N", 0.1667, 0.6667, 0.2309], ["N", 0.3333, 1.0, 0.2309], ["N", 0.1667, 0.1667, 0.2309], ["N", 0.3333, 0.5, 0.2309], ["N", 0.5, 0.8333, 0.2309], ["N", 0.5, 0.3333, 0.2309], ["N", 0.6667, 0.6667, 0.2309], ["N", 0.8333, 1.0, 0.2309], ["N", 0.6667, 0.1667, 0.2309], ["N", 0.8333, 0.5, 0.2309], ["N", 0.0, 0.8333, 0.2309], ["N", 1.0, 0.3333, 0.2309], ["H", 0.3333, 1.0, 0.2522], ["H", 0.1667, 0.1667, 0.2522], ["H", 0.3333, 0.5, 0.2522], ["H", 0.5, 0.8333, 0.2522], ["H", 0.6667, 0.6667, 0.2522], ["H", 0.6667, 0.1667, 0.2522], ["H", 0.8333, 0.5, 0.2522], ["H", 0.0, 0.8333, 0.2522], ["H", 1.0, 0.3333, 0.2522], ["O", 0.3627, 0.1725, 0.9657], ["O", 0.8242, 0.6108, 0.7564], ["O", 0.635, 0.3257, 0.6242], ["O", 0.1258, 0.6593, 0.9183], ["O", 0.1023, 0.2075, 0.6662], ["Ga", 0.0003, 0.6864, 0.9363], ["O", 0.2058, 0.8139, 0.8779], ["O", 0.3071, 0.529, 0.8912], ["O", 0.4946, 0.6575, 0.9211], ["O", 0.3639, 0.0463, 0.6458], ["O", 0.5537, 0.055, 0.6719], ["B", 0.1688, 0.7746, 0.7475], ["B", 0.7285, 0.0838, 0.717], ["O", 0.7872, 0.1531, 0.9642], ["O", 0.3552, 0.3904, 0.7433], ["B", 0.7343, 0.6398, 0.7387], ["O", 0.2615, 0.4312, 0.8301], ["B", 0.3795, 0.547, 0.8224], ["Ga", 0.0139, 0.9359, 0.8144], ["Ga", 0.1123, 0.1316, 0.7038], ["O", 0.5334, 0.0461, 0.9633], ["O", 0.1514, 0.0508, 0.7903], ["O", 0.853, 0.2064, 0.6252], ["O", 0.3919, 0.3999, 0.6813], ["O", 0.1827, 0.8612, 0.6737], ["B", 0.2268, 0.7445, 0.8993], ["Ga", 0.0337, 0.1553, 0.9358], ["B", 0.6201, 0.7828, 0.7613], ["B", 0.0545, 0.4228, 0.7596], ["Ga", 0.0744, 0.862, 0.8743], ["O", 0.8136, 0.389, 0.7038], ["O", 0.528, 0.2962, 0.693], ["B", 0.9222, 0.1437, 0.8144], ["B", 0.4012, 0.2844, 0.691], ["O", 0.1869, 0.004, 0.9212], ["O", 0.7441, 0.3039, 0.7814], ["O", 0.691, 0.7021, 0.8301], ["O", 0.7528, 0.537, 0.9116], ["O", 0.2864, 0.1623, 0.6975], ["O", 0.6049, 0.086, 0.72], ["B", 0.4292, 0.341, 0.757], ["B", 0.511, 0.0454, 0.6991], ["O", 0.1465, 0.2977, 0.6254], ["O", 0.8639, 0.9976, 0.8169], ["O", 0.717, 0.5097, 0.6571], ["O", 0.4744, 0.2894, 0.9244], ["O", 0.7088, 0.8892, 0.779], ["O", 0.8607, 0.6784, 0.6233], ["Ga", 0.1407, 0.3775, 0.8939], ["O", 0.1663, 0.8355, 0.6266], ["B", 0.479, 0.2568, 0.9513], ["O", 0.0474, 0.0406, 0.6268], ["B", 0.6028, 0.7344, 0.6498], ["B", 0.2184, 0.3588, 0.7433], ["Ga", 0.3067, 0.1835, 0.9065], ["O", 0.0759, 0.0366, 0.9618], ["O", 0.1414, 0.0139, 0.8491], ["B", 0.7206, 0.9218, 0.8063], ["O", 0.7356, 0.6726, 0.8761], ["O", 0.1758, 0.2406, 0.9101], ["B", 0.0369, 0.3825, 0.9492], ["O", 0.481, 0.53, 0.8091], ["Ga", 0.8065, 0.8868, 0.6936], ["B", 0.4893, 0.0391, 0.6469], ["B", 0.2798, 0.1278, 0.8479], ["O", 0.4908, 0.6415, 0.667], ["O", 0.5309, 0.5455, 0.9608], ["Ga", 0.6937, 0.4316, 0.7777], ["B", 0.138, 0.9707, 0.9475], ["B", 0.941, 0.7203, 0.7715], ["O", 0.2488, 0.4805, 0.6632], ["O", 0.9283, 0.8003, 0.8462], ["O", 0.3785, 0.6439, 0.9634], ["O", 0.0597, 0.3259, 0.8603], ["O", 0.3735, 0.9758, 0.7071], ["B", 0.3843, 0.6505, 0.9046], ["B", 0.2305, 0.5956, 0.6507], ["B", 0.6176, 0.5754, 0.8161], ["B", 0.2811, 0.1554, 0.7962], ["O", 0.9832, 0.9515, 0.7021], ["O", 0.7502, 0.852, 0.9629], ["B", 0.1206, 0.343, 0.6566], ["O", 0.9139, 0.7923, 0.7898], ["O", 0.2917, 0.7776, 0.7512], ["B", 0.9279, 0.3386, 0.6352], ["B", 0.0912, 0.7084, 0.667], ["O", 0.6493, 0.9588, 0.9357], ["B", 0.8479, 0.6176, 0.6476], ["O", 0.9476, 0.4584, 0.6229], ["O", 0.1277, 0.8491, 0.9602], ["O", 0.373, 0.2328, 0.7754], ["O", 0.1882, 0.4453, 0.759], ["B", 0.8807, 0.3433, 0.7198], ["Ga", 0.6694, 0.5123, 0.9444], ["B", 0.7611, 0.9378, 0.9406], ["B", 0.0939, 0.1647, 0.6381], ["O", 0.6129, 0.8929, 0.8237], ["B", 0.2402, 0.8923, 0.7021], ["O", 0.3981, 0.6769, 0.8277], ["O", 0.53, 0.4719, 0.6258], ["O", 0.682, 0.5028, 0.8106], ["O", 0.5337, 0.0026, 0.6243], ["B", 0.4765, 0.8037, 0.8154], ["O", 0.8296, 0.1842, 0.8072], ["O", 0.3363, 0.1868, 0.8229], ["O", 0.9447, 0.7608, 0.904], ["O", 0.8482, 0.6343, 0.9613], ["O", 0.007, 0.3589, 0.6593], ["O", 0.2784, 0.6394, 0.6257], ["O", 0.0109, 0.4766, 0.9621], ["O", 0.4859, 0.7499, 0.7561], ["B", 0.8545, 0.2993, 0.7911], ["B", 0.3903, 0.508, 0.6701], ["B", 0.6188, 0.4295, 0.6346], ["O", 0.3577, 0.7577, 0.9026], ["O", 0.732, 0.8123, 0.6608], ["O", 0.7176, 0.9569, 0.7133], ["O", 0.01, 0.3402, 0.9221], ["O", 0.3543, 0.1777, 0.8713], ["O", 0.5759, 0.7453, 0.6225], ["O", 0.1433, 0.8123, 0.7213], ["B", 0.398, 0.791, 0.7675], ["O", 0.615, 0.3432, 0.9635], ["B", 0.6548, 0.0565, 0.9538], ["O", 0.9542, 0.6563, 0.6667], ["B", 0.7865, 0.7255, 0.8503], ["O", 0.0933, 0.3063, 0.9637], ["Ga", 0.6968, 0.4509, 0.6965], ["B", 0.4678, 0.6212, 0.9483], ["O", 0.8774, 0.0032, 0.9244], ["O", 0.1649, 0.6413, 0.6683], ["B", 0.1283, 0.3341, 0.8364], ["O", 0.6701, 0.7053, 0.7497], ["O", 0.0695, 0.7311, 0.7676], ["O", 0.8515, 0.2052, 0.7201], ["O", 0.9905, 0.4355, 0.7364], ["B", 0.8087, 0.6572, 0.8971], ["O", 0.9919, 0.395, 0.7855], ["O", 0.7334, 0.6204, 0.7108], ["O", 0.418, 0.842, 0.7943], ["O", 0.1158, 0.2526, 0.729], ["O", 0.061, 0.2231, 0.8178], ["B", 0.2427, 0.9246, 0.6466], ["O", 0.5692, 0.4063, 0.7511]]}, "structure_after_r2scan": {"lattice_angstrom": [[9.567, 5.524, 0.0], [-9.567, 5.524, 0.0], [0.0, 0.0, 47.767]], "sites_fractional": [["Ga", 0.9924, 0.4951, 0.5864], ["Ga", 0.1647, 0.8309, 0.5875], ["Ga", 0.002, 0.9999, 0.5885], ["Ga", 0.1682, 0.3339, 0.5859], ["Ga", 0.3302, 0.6636, 0.5888], ["Ga", 0.3361, 0.167, 0.5808], ["Ga", 0.5061, 0.4999, 0.5886], ["Ga", 0.6602, 0.8262, 0.59], ["Ga", 0.5029, 0.9994, 0.5874], ["Ga", 0.6672, 0.3296, 0.5869], ["Ga", 0.834, 0.6658, 0.5864], ["Ga", 0.8336, 0.1669, 0.5882], ["N", 0.1627, 0.664, 0.5743], ["N", 0.3338, 0.998, 0.5742], ["N", 0.1675, 0.1662, 0.5732], ["N", 0.3379, 0.4999, 0.5752], ["N", 0.4958, 0.8293, 0.5745], ["N", 0.5005, 0.333, 0.5725], ["N", 0.6679, 0.6666, 0.5739], ["N", 0.8311, 0.9959, 0.5764], ["N", 0.6685, 0.1654, 0.5736], ["N", 0.8286, 0.4984, 0.5725], ["N", 0.0019, 0.8361, 0.5741], ["N", 0.0028, 0.3322, 0.5731], ["Ga", 0.1661, 0.6659, 0.5335], ["Ga", 0.3337, 0.9982, 0.5326], ["Ga", 0.1653, 0.1664, 0.5322], ["Ga", 0.3348, 0.5007, 0.5337], ["Ga", 0.4995, 0.8322, 0.5338], ["Ga", 0.5017, 0.3353, 0.5321], ["Ga", 0.667, 0.6671, 0.5335], ["Ga", 0.8321, 0.9988, 0.5344], ["Ga", 0.6674, 0.1669, 0.5331], ["Ga", 0.8326, 0.5, 0.5326], ["Ga", 0.0001, 0.8338, 0.5333], ["Ga", 0.9999, 0.3332, 0.5328], ["N", 0.0, 0.5, 0.5196], ["N", 0.1667, 0.8333, 0.5196], ["N", 0.0, 0.0, 0.5196], ["N", 0.1667, 0.3333, 0.5196], ["N", 0.3333, 0.6667, 0.5196], ["N", 0.3333, 0.1667, 0.5196], ["N", 0.5, 0.5, 0.5196], ["N", 0.6667, 0.8333, 0.5196], ["N", 0.5, 0.0, 0.5196], ["N", 0.6667, 0.3333, 0.5196], ["N", 0.8333, 0.6667, 0.5196], ["N", 0.8333, 0.1667, 0.5196], ["Ga", 0.0, 0.5, 0.4786], ["Ga", 0.1667, 0.8333, 0.4786], ["Ga", 0.0, 0.0, 0.4786], ["Ga", 0.1667, 0.3333, 0.4786], ["Ga", 0.3333, 0.6667, 0.4786], ["Ga", 0.3333, 0.1667, 0.4786], ["Ga", 0.5, 0.5, 0.4786], ["Ga", 0.6667, 0.8333, 0.4786], ["Ga", 0.5, 0.0, 0.4786], ["Ga", 0.6667, 0.3333, 0.4786], ["Ga", 0.8333, 0.6667, 0.4786], ["Ga", 0.8333, 0.1667, 0.4786], ["N", 0.1667, 0.6667, 0.4652], ["N", 0.3333, 1.0, 0.4652], ["N", 0.1667, 0.1667, 0.4652], ["N", 0.3333, 0.5, 0.4652], ["N", 0.5, 0.8333, 0.4652], ["N", 0.5, 0.3333, 0.4652], ["N", 0.6667, 0.6667, 0.4652], ["N", 0.8333, 1.0, 0.4652], ["N", 0.6667, 0.1667, 0.4652], ["N", 0.8333, 0.5, 0.4652], ["N", 0.0, 0.8333, 0.4652], ["N", 1.0, 0.3333, 0.4652], ["Ga", 0.1667, 0.6667, 0.4243], ["Ga", 0.3333, 1.0, 0.4243], ["Ga", 0.1667, 0.1667, 0.4243], ["Ga", 0.3333, 0.5, 0.4243], ["Ga", 0.5, 0.8333, 0.4243], ["Ga", 0.5, 0.3333, 0.4243], ["Ga", 0.6667, 0.6667, 0.4243], ["Ga", 0.8333, 1.0, 0.4243], ["Ga", 0.6667, 0.1667, 0.4243], ["Ga", 0.8333, 0.5, 0.4243], ["Ga", 0.0, 0.8333, 0.4243], ["Ga", 1.0, 0.3333, 0.4243], ["N", 0.0, 0.5, 0.4109], ["N", 0.1667, 0.8333, 0.4109], ["N", 0.0, 0.0, 0.4109], ["N", 0.1667, 0.3333, 0.4109], ["N", 0.3333, 0.6667, 0.4109], ["N", 0.3333, 0.1667, 0.4109], ["N", 0.5, 0.5, 0.4109], ["N", 0.6667, 0.8333, 0.4109], ["N", 0.5, 0.0, 0.4109], ["N", 0.6667, 0.3333, 0.4109], ["N", 0.8333, 0.6667, 0.4109], ["N", 0.8333, 0.1667, 0.4109], ["Ga", 0.0, 0.5, 0.3699], ["Ga", 0.1667, 0.8333, 0.3699], ["Ga", 0.0, 0.0, 0.3699], ["Ga", 0.1667, 0.3333, 0.3699], ["Ga", 0.3333, 0.6667, 0.3699], ["Ga", 0.3333, 0.1667, 0.3699], ["Ga", 0.5, 0.5, 0.3699], ["Ga", 0.6667, 0.8333, 0.3699], ["Ga", 0.5, 0.0, 0.3699], ["Ga", 0.6667, 0.3333, 0.3699], ["Ga", 0.8333, 0.6667, 0.3699], ["Ga", 0.8333, 0.1667, 0.3699], ["N", 0.1667, 0.6667, 0.3565], ["N", 0.3333, 1.0, 0.3565], ["N", 0.1667, 0.1667, 0.3565], ["N", 0.3333, 0.5, 0.3565], ["N", 0.5, 0.8333, 0.3565], ["N", 0.5, 0.3333, 0.3565], ["N", 0.6667, 0.6667, 0.3565], ["N", 0.8333, 1.0, 0.3565], ["N", 0.6667, 0.1667, 0.3565], ["N", 0.8333, 0.5, 0.3565], ["N", 0.0, 0.8333, 0.3565], ["N", 1.0, 0.3333, 0.3565], ["H", 0.3333, 1.0, 0.3351], ["H", 0.1667, 0.1667, 0.3351], ["H", 0.3333, 0.5, 0.3351], ["H", 0.5, 0.8333, 0.3351], ["H", 0.6667, 0.6667, 0.3351], ["H", 0.6667, 0.1667, 0.3351], ["H", 0.8333, 0.5, 0.3351], ["H", 0.0, 0.8333, 0.3351], ["H", 1.0, 0.3333, 0.3351], ["Ga", 0.9992, 0.4963, 0.0002], ["Ga", 0.1644, 0.8356, 0.9985], ["Ga", 0.0035, 0.0007, 0.9994], ["Ga", 0.1577, 0.3302, 0.0011], ["Ga", 0.3417, 0.6668, 0.9987], ["Ga", 0.3351, 0.169, 0.0023], ["Ga", 0.5009, 0.5042, 0.0005], ["Ga", 0.6767, 0.8383, 0.9979], ["Ga", 0.5002, 0.0041, 1.0], ["Ga", 0.6619, 0.3317, 0.0019], ["Ga", 0.8357, 0.6667, 0.0001], ["Ga", 0.8268, 0.1674, 0.0012], ["N", 0.1708, 0.6692, 0.0107], ["N", 0.3301, 0.9968, 0.0133], ["N", 0.1669, 0.1685, 0.0136], ["N", 0.3296, 0.4952, 0.0133], ["N", 0.5064, 0.8366, 0.012], ["N", 0.4994, 0.3391, 0.0149], ["N", 0.6695, 0.669, 0.0131], ["N", 0.8398, 0.005, 0.0133], ["N", 0.6626, 0.1691, 0.0154], ["N", 0.8335, 0.4981, 0.0134], ["N", 0.9995, 0.8336, 0.0133], ["N", 0.9949, 0.332, 0.015], ["Ga", 0.1678, 0.6676, 0.0532], ["Ga", 0.333, 0.9988, 0.0542], ["Ga", 0.1662, 0.167, 0.0544], ["Ga", 0.3328, 0.499, 0.0543], ["Ga", 0.5017, 0.8341, 0.0534], ["Ga", 0.5001, 0.3346, 0.0551], ["Ga", 0.6674, 0.6675, 0.054], ["Ga", 0.8343, 0.0005, 0.054], ["Ga", 0.6662, 0.167, 0.0552], ["Ga", 0.8334, 0.4995, 0.0543], ["Ga", 0.9999, 0.8336, 0.0542], ["Ga", 0.9988, 0.3329, 0.055], ["N", 0.0, 0.5, 0.0678], ["N", 0.1667, 0.8333, 0.0678], ["N", 0.0, 0.0, 0.0678], ["N", 0.1667, 0.3333, 0.0678], ["N", 0.3333, 0.6667, 0.0678], ["N", 0.3333, 0.1667, 0.0678], ["N", 0.5, 0.5, 0.0678], ["N", 0.6667, 0.8333, 0.0678], ["N", 0.5, 0.0, 0.0678], ["N", 0.6667, 0.3333, 0.0678], ["N", 0.8333, 0.6667, 0.0678], ["N", 0.8333, 0.1667, 0.0678], ["Ga", 0.0, 0.5, 0.1087], ["Ga", 0.1667, 0.8333, 0.1087], ["Ga", 0.0, 0.0, 0.1087], ["Ga", 0.1667, 0.3333, 0.1087], ["Ga", 0.3333, 0.6667, 0.1087], ["Ga", 0.3333, 0.1667, 0.1087], ["Ga", 0.5, 0.5, 0.1087], ["Ga", 0.6667, 0.8333, 0.1087], ["Ga", 0.5, 0.0, 0.1087], ["Ga", 0.6667, 0.3333, 0.1087], ["Ga", 0.8333, 0.6667, 0.1087], ["Ga", 0.8333, 0.1667, 0.1087], ["N", 0.1667, 0.6667, 0.1221], ["N", 0.3333, 1.0, 0.1221], ["N", 0.1667, 0.1667, 0.1221], ["N", 0.3333, 0.5, 0.1221], ["N", 0.5, 0.8333, 0.1221], ["N", 0.5, 0.3333, 0.1221], ["N", 0.6667, 0.6667, 0.1221], ["N", 0.8333, 1.0, 0.1221], ["N", 0.6667, 0.1667, 0.1221], ["N", 0.8333, 0.5, 0.1221], ["N", 0.0, 0.8333, 0.1221], ["N", 1.0, 0.3333, 0.1221], ["Ga", 0.1667, 0.6667, 0.1631], ["Ga", 0.3333, 1.0, 0.1631], ["Ga", 0.1667, 0.1667, 0.1631], ["Ga", 0.3333, 0.5, 0.1631], ["Ga", 0.5, 0.8333, 0.1631], ["Ga", 0.5, 0.3333, 0.1631], ["Ga", 0.6667, 0.6667, 0.1631], ["Ga", 0.8333, 1.0, 0.1631], ["Ga", 0.6667, 0.1667, 0.1631], ["Ga", 0.8333, 0.5, 0.1631], ["Ga", 0.0, 0.8333, 0.1631], ["Ga", 1.0, 0.3333, 0.1631], ["N", 0.0, 0.5, 0.1765], ["N", 0.1667, 0.8333, 0.1765], ["N", 0.0, 0.0, 0.1765], ["N", 0.1667, 0.3333, 0.1765], ["N", 0.3333, 0.6667, 0.1765], ["N", 0.3333, 0.1667, 0.1765], ["N", 0.5, 0.5, 0.1765], ["N", 0.6667, 0.8333, 0.1765], ["N", 0.5, 0.0, 0.1765], ["N", 0.6667, 0.3333, 0.1765], ["N", 0.8333, 0.6667, 0.1765], ["N", 0.8333, 0.1667, 0.1765], ["Ga", 0.0, 0.5, 0.2175], ["Ga", 0.1667, 0.8333, 0.2175], ["Ga", 0.0, 0.0, 0.2175], ["Ga", 0.1667, 0.3333, 0.2175], ["Ga", 0.3333, 0.6667, 0.2175], ["Ga", 0.3333, 0.1667, 0.2175], ["Ga", 0.5, 0.5, 0.2175], ["Ga", 0.6667, 0.8333, 0.2175], ["Ga", 0.5, 0.0, 0.2175], ["Ga", 0.6667, 0.3333, 0.2175], ["Ga", 0.8333, 0.6667, 0.2175], ["Ga", 0.8333, 0.1667, 0.2175], ["N", 0.1667, 0.6667, 0.2309], ["N", 0.3333, 1.0, 0.2309], ["N", 0.1667, 0.1667, 0.2309], ["N", 0.3333, 0.5, 0.2309], ["N", 0.5, 0.8333, 0.2309], ["N", 0.5, 0.3333, 0.2309], ["N", 0.6667, 0.6667, 0.2309], ["N", 0.8333, 1.0, 0.2309], ["N", 0.6667, 0.1667, 0.2309], ["N", 0.8333, 0.5, 0.2309], ["N", 0.0, 0.8333, 0.2309], ["N", 1.0, 0.3333, 0.2309], ["H", 0.3333, 1.0, 0.2522], ["H", 0.1667, 0.1667, 0.2522], ["H", 0.3333, 0.5, 0.2522], ["H", 0.5, 0.8333, 0.2522], ["H", 0.6667, 0.6667, 0.2522], ["H", 0.6667, 0.1667, 0.2522], ["H", 0.8333, 0.5, 0.2522], ["H", 0.0, 0.8333, 0.2522], ["H", 1.0, 0.3333, 0.2522], ["O", 0.3602, 0.1705, 0.9648], ["O", 0.8176, 0.6026, 0.7579], ["O", 0.6158, 0.31, 0.6238], ["O", 0.1311, 0.6532, 0.919], ["O", 0.099, 0.2052, 0.6656], ["Ga", 0.9928, 0.661, 0.9369], ["O", 0.2106, 0.8163, 0.8799], ["O", 0.3021, 0.5286, 0.8893], ["O", 0.4919, 0.6438, 0.9199], ["O", 0.3579, 0.0459, 0.6457], ["O", 0.5455, 0.0507, 0.6723], ["B", 0.1671, 0.7571, 0.746], ["B", 0.7147, 0.0828, 0.7206], ["O", 0.7848, 0.1498, 0.964], ["O", 0.351, 0.4024, 0.7446], ["B", 0.7454, 0.6298, 0.7357], ["O", 0.2484, 0.4129, 0.83], ["B", 0.3693, 0.5282, 0.8233], ["Ga", 0.0075, 0.9201, 0.817], ["Ga", 0.1126, 0.144, 0.7046], ["O", 0.5306, 0.0418, 0.9629], ["O", 0.1354, 0.0352, 0.7917], ["O", 0.8664, 0.1967, 0.6257], ["O", 0.4205, 0.4101, 0.6812], ["O", 0.1793, 0.8562, 0.6735], ["B", 0.2314, 0.7435, 0.9004], ["Ga", 0.0358, 0.153, 0.9361], ["B", 0.6243, 0.7654, 0.7567], ["B", 0.0436, 0.423, 0.7605], ["Ga", 0.0789, 0.8656, 0.8775], ["O", 0.8231, 0.3612, 0.6986], ["O", 0.5259, 0.277, 0.692], ["B", 0.9082, 0.124, 0.8119], ["B", 0.4064, 0.283, 0.691], ["O", 0.1756, 0.9985, 0.9195], ["O", 0.7277, 0.2877, 0.78], ["O", 0.6866, 0.6806, 0.8335], ["O", 0.7854, 0.5151, 0.9153], ["O", 0.2843, 0.1705, 0.6978], ["O", 0.5992, 0.0991, 0.7202], ["B", 0.4147, 0.3401, 0.7579], ["B", 0.5041, 0.0533, 0.6994], ["O", 0.1619, 0.2966, 0.6251], ["O", 0.8555, 0.9788, 0.8151], ["O", 0.7218, 0.4968, 0.656], ["O", 0.4773, 0.2871, 0.9239], ["O", 0.706, 0.8465, 0.7783], ["O", 0.8651, 0.6758, 0.6237], ["Ga", 0.1396, 0.3738, 0.8935], ["O", 0.1694, 0.8327, 0.626], ["B", 0.4792, 0.2529, 0.9509], ["O", 0.0498, 0.0378, 0.6263], ["B", 0.6129, 0.744, 0.6522], ["B", 0.2169, 0.3764, 0.7427], ["Ga", 0.3069, 0.1827, 0.9062], ["O", 0.074, 0.0313, 0.9614], ["O", 0.1433, 0.0093, 0.8505], ["B", 0.7142, 0.8935, 0.8047], ["O", 0.7467, 0.6049, 0.8737], ["O", 0.1812, 0.2449, 0.9117], ["B", 0.033, 0.3819, 0.9485], ["O", 0.4742, 0.5112, 0.8117], ["Ga", 0.7978, 0.8906, 0.6991], ["B", 0.4835, 0.0378, 0.6472], ["B", 0.2777, 0.1271, 0.8478], ["O", 0.4944, 0.6471, 0.6674], ["O", 0.5352, 0.5406, 0.96], ["Ga", 0.6818, 0.4198, 0.7783], ["B", 0.1304, 0.9612, 0.9464], ["B", 0.9421, 0.7037, 0.773], ["O", 0.2596, 0.4763, 0.6641], ["O", 0.9237, 0.8007, 0.8499], ["O", 0.3859, 0.6423, 0.9631], ["O", 0.0511, 0.3061, 0.8611], ["O", 0.3661, 0.9819, 0.7075], ["B", 0.3831, 0.6451, 0.904], ["B", 0.2337, 0.586, 0.6512], ["B", 0.61, 0.5553, 0.8189], ["B", 0.2643, 0.1452, 0.796], ["O", 0.9786, 0.9656, 0.7057], ["O", 0.7484, 0.8526, 0.9625], ["B", 0.1337, 0.344, 0.6551], ["O", 0.9215, 0.7657, 0.7944], ["O", 0.2887, 0.7541, 0.7476], ["B", 0.9296, 0.3321, 0.6341], ["B", 0.0988, 0.7022, 0.6675], ["O", 0.6492, 0.9587, 0.9347], ["B", 0.8528, 0.6071, 0.6471], ["O", 0.9166, 0.4349, 0.621], ["O", 0.1254, 0.8436, 0.9592], ["O", 0.3412, 0.223, 0.7737], ["O", 0.1797, 0.4521, 0.7601], ["B", 0.8794, 0.3322, 0.7207], ["Ga", 0.6741, 0.5039, 0.9442], ["B", 0.7614, 0.9385, 0.9401], ["B", 0.0962, 0.1612, 0.6379], ["O", 0.6048, 0.8694, 0.821], ["B", 0.2359, 0.8889, 0.7021], ["O", 0.3864, 0.6585, 0.8269], ["O", 0.5394, 0.4795, 0.6256], ["O", 0.6755, 0.4853, 0.812], ["O", 0.5281, 0.001, 0.6246], ["B", 0.4684, 0.7799, 0.8129], ["O", 0.8142, 0.1574, 0.8019], ["O", 0.3279, 0.1815, 0.822], ["O", 0.9433, 0.7445, 0.9045], ["O", 0.8451, 0.6326, 0.9622], ["O", 0.03, 0.3776, 0.6549], ["O", 0.2669, 0.6148, 0.6247], ["O", 0.0043, 0.4759, 0.9615], ["O", 0.4893, 0.731, 0.7518], ["B", 0.8378, 0.2804, 0.7889], ["B", 0.403, 0.5112, 0.671], ["B", 0.6171, 0.4237, 0.6344], ["O", 0.363, 0.7565, 0.9035], ["O", 0.7373, 0.8184, 0.6652], ["O", 0.6954, 0.9537, 0.7158], ["O", 0.0094, 0.3426, 0.9215], ["O", 0.3552, 0.1878, 0.8706], ["O", 0.5931, 0.7595, 0.6246], ["O", 0.14, 0.8021, 0.7207], ["B", 0.3955, 0.7646, 0.7637], ["O", 0.6143, 0.3359, 0.9636], ["B", 0.6528, 0.054, 0.9533], ["O", 0.9614, 0.6382, 0.6653], ["B", 0.7875, 0.6968, 0.8517], ["O", 0.0886, 0.3055, 0.9635], ["Ga", 0.7027, 0.4219, 0.6943], ["B", 0.4706, 0.6148, 0.9474], ["O", 0.8787, 0.0047, 0.9241], ["O", 0.1852, 0.6488, 0.6689], ["B", 0.1153, 0.3159, 0.8366], ["O", 0.6899, 0.7173, 0.7387], ["O", 0.0686, 0.7138, 0.7663], ["O", 0.8412, 0.1953, 0.7276], ["O", 0.9809, 0.436, 0.7369], ["B", 0.8237, 0.6226, 0.8966], ["O", 0.9754, 0.3838, 0.7856], ["O", 0.7468, 0.5871, 0.7098], ["O", 0.412, 0.8115, 0.7905], ["O", 0.1219, 0.2853, 0.7244], ["O", 0.0442, 0.2094, 0.8174], ["B", 0.2394, 0.9215, 0.6464], ["O", 0.5543, 0.3983, 0.7528]]}, "definitions": "The barrier for holes is the channel's valence edge less the insulator's, and that for electrons is the insulator's conduction edge less the channel's. By our own rule, the glass's valence edge passes over one filled level for every 20 anions, which in oxides usually puts it 0.2 to 0.7 eV under the highest, and with nitrogen can put it further. Its conduction edge passes over up to as many empty levels that are spread over fewer than ten atoms.", "run_times": ["r²SCAN and HSE06 on the channel's crystal (4 atoms): 11 s on 16 vCPUs (Intel Xeon).", "melt, quench and vibrations of the glass with PET-MAD, 6 runs (125 atoms): 2,981 to 3,086 s each on 4 vCPUs (AMD EPYC).", "r²SCAN relaxation of the glass in the DFT code, 6 runs (125 atoms): 548 to 1,232 s each on 16 vCPUs (AMD EPYC, Intel Xeon).", "levels of the glass in the DFT code, once with HSE06 and twice with dielectric-dependent PBE0, 6 runs (125 atoms): 271 to 444 s each on 16 vCPUs (AMD EPYC).", "melt and quench of the insulator on the channel with PET-MAD, 10 runs (312 atoms): 789 to 1,747 s each on 16 vCPUs (AMD EPYC, Intel Xeon).", "r²SCAN relaxation of the stack in the DFT code, 10 runs (402 atoms): 391 to 982 s each on 16 vCPUs (AMD EPYC, Intel Xeon)."]}